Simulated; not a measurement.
{"formula": "BaFe2S4", "space_group": "I4/m", "property": "electronic permittivity and Born charges", "method": {"name": "HSE06 perturbation theory, with the ions held, on the structure from r²SCAN, in its magnetic order", "program": "dft", "known_error": "In our tests of HSE06 on 15 magnetic insulators, beside four in which it gave no value or didn't finish, the electronic permittivity was typically 6% from the measured one, and no crystal's mean error was much over 10%, except in two compounds of Eu, whose values were 20 and 51% too high."}, "notes": ["The indices and the reflectance, at normal incidence, hold well below the gap and above the vibrations, and the polarisability is by Clausius and Mossotti's relation. A single permittivity is a mean over directions, and the single index and the reflectance follow from the mean electronic permittivity. The principal indices are listed lowest first, and the birefringence is their spread.", "Tensors have x along a and y in the plane of a and b, and a Born tensor is that of the atom at its site's listed position, with a row for each direction of the field.", "The remaining notes are on the crystal's structure and ground state.", "A real form can lie above another if it is made at high pressure or temperature. DFT can also misrank two forms, as r²SCAN puts rutile above anatase, and hcp Co above bcc.", "r²SCAN can choose the wrong magnetic order, or give one to a crystal that really has none."], "caution": "Some of these results are doubtful; see the notes after them.", "structure": {"cell": {"a": 7.752, "c": 5.351}, "sites": [["Ba", "2a", 0, 0, 0], ["Fe", "4d", 0, 0.5, 0.25], ["S", "8h", 0.1945, 0.3801, 0]], "relaxed_in": "r²SCAN", "starting_structure": "a calculated one from the Materials Project"}, "values": {"electronic_permittivity": 6.32, "refractive_index": 2.51, "principal_refractive_indices": [2.353, 2.353, 2.809], "birefringence": 0.456, "reflectance_below_the_gap": 0.186, "electronic_polarisability_Å3_per_formula_unit": 24.5, "electronic_permittivity_tensor": [[5.54, 0, 0], [0, 5.54, 0], [0, 0, 7.89]], "born_charges_e": [{"site": "Ba", "mean": 3.11, "tensor": [[3.31, -0.02, 0], [0.02, 3.31, 0], [0, 0, 2.7]]}, {"site": "Fe", "mean": 1.84, "tensor": [[1.37, -0.02, 0], [0.02, 1.37, 0], [0, 0, 2.79]]}, {"site": "S", "mean": -1.7, "tensor": [[-1.77, 0.56, 0], [0.53, -1.25, 0], [0, 0, -2.07]]}]}, "ground_state": {"method": "r²SCAN", "program": "dft", "energy_above_hull_meV_per_atom": 9, "magnetic_order": "antiferromagnetic"}, "notes_on_the_results": {"notes": ["Where the gap without exact exchange is narrow or closed, as it is here, HSE06's electronic permittivity can be far off.", "The structure's stability wasn't tested in HSE06. In r²SCAN a vibration at Γ is imaginary, at 27i cm⁻¹.", "The remaining notes are on the crystal's structure and ground state.", "The crystal lies 9 meV per atom above another structure of this formula, one from the Materials Project in space group I422.", "Without a U, the gap in r²SCAN of a compound with moments on an open d shell can be several times too narrow."]}, "run_times": {"this_property": ["HSE06 single point (7 atoms, 32 k-points, spin-polarised): 22 s on 16 vCPUs (AMD EPYC).", "HSE06 DFPT permittivity and Born charges with their ground state (7 atoms, 32 k-points, spin-polarised): 13 min on 16 vCPUs (AMD EPYC).", "HSE06 DFPT permittivity and Born charges with their ground state (7 atoms, 6×6×6 k-mesh, 6×6×6 k-mesh for the field's response in a reduced basis, 640-point k-mesh for the sum of the electric susceptibility, 3×3×3 k-mesh for the exact exchange in that response, spin-polarised): 32 min on 32 vCPUs (AMD EPYC).", "PBEsol+U single point, 2 runs (7 atoms, spin-polarised): 10 s (81 k-points) and 17 s (256 k-points) on 4 vCPUs (AMD EPYC).", "PBEsol+U single point with band energies, 4 runs (7 atoms, 256 k-points, spin-polarised): from 21 s (bands at 15 k-points) to 33 s (bands at 62 k-points) on 4 vCPUs (AMD EPYC), summing to 1.8 min.", "PBEsol+U DFPT permittivity and Born charges with their ground state (7 atoms, 32 k-points, spin-polarised): 75 s on 4 vCPUs (AMD EPYC).", "PBEsol+U DFPT permittivity and Born charges with their ground state (7 atoms, 96 k-points, 384-point k-mesh for the field's response in a reduced basis, 640-point k-mesh for the sum of the electric susceptibility, spin-polarised): 1.7 min on 16 vCPUs (AMD EPYC).", "Together these used 22 vCPU-hours."]}}